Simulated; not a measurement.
{"property": "adsorption energy beyond DFT", "adsorbate": "NH3", "adsorbate_name": "ammonia", "adsorbate_formula": "H3N", "surface": "W(110), with half a layer of O in threefold hollows (2×1)", "series": ["Adsorption of the hydrides of C, N, O and F on W(110), with half a layer of O in threefold hollows (2×1), changing the element", "Adsorption of the hydrides of group 15 on W(110), with half a layer of O in threefold hollows (2×1), changing the element", "Adsorption of ammonia and the methylamines on W(110), with half a layer of O in threefold hollows (2×1), changing the number of methyl groups", "Adsorption of ammonia and the primary amines, RNH2, on W(110), with half a layer of O in threefold hollows (2×1), changing the group R", "Adsorption of NHx on W(110), with half a layer of O in threefold hollows (2×1), changing the number of H", "Adsorption of NH3 on metals with adsorbed O, changing the metal, with its usual cover of O"], "definition": "The energy of the slab with one adsorbate, less those of the relaxed clean slab and the free adsorbate, so that a negative one means binding. It has no zero-point, thermal or spin–orbit term.", "slab": "The slab was cut from the bulk crystal, with 4 atomic layers. The lowest 2 are held at the bulk's places. Its cell has 64 W and 8 O, and one adsorbate on one side, which is 0.88 per nm².", "structures": "A value beyond DFT is from single points on r²SCAN+rVV10's lattice and structures, and not at its own minimum. The structure with the adsorbate is the lowest found in which it stays whole, from poses that learned potentials proposed. Its N is bonded to 1 W of the surface.", "methods": {"RPA": "Exact exchange and the RPA's correlation on PBEsol's orbitals, with PAW, cutoffs of 570 eV for the orbitals and 200 eV for the response, and the DFT code's own corrections for that cutoff and for the mesh. It takes the whole slab, without spin, in a cell 22 Å high, with a shifted 2×2 mesh, and the free adsorbate in a box. The slab has Fermi–Dirac smearing of 0.1 eV.", "the functionals": "Plane-wave PAW DFT, with a dipole correction and Gaussian smearing of 0.2 eV, extrapolated to none. r²SCAN+rVV10 relaxed the slabs at a cutoff of 570 eV with a Γ-centred 3×3 mesh. rev-vdW-DF2, vdW-DF2 and RPBE each relaxed the lowest structure and its references again, with no search of its own (so a looser form may be lower in it) and with the slab scaled to its own lattice, at 510 eV (570 for vdW-DF2). The free adsorbate is in a box, at Γ with 0.01 eV of smearing. The DFT code's cutoffs are the middle of a smooth edge, and its single points have its search for lower electronic states. The slab's runs have no spin."}, "known_errors": {"beyond DFT": "This sort of face and adsorbate is unchecked against measurements. Against 16 measured energies of NH₃ and small organic molecules on Cu, Ag, Au and Pt, RPA erred by 0.12 eV (18%) on average, and missed our marks for changes between like cases; r²SCAN+rVV10 erred by 0.22 eV (31%) in the same cases. In tests of convergence alone, a finer mesh or a higher response cutoff moved the RPA by 0.01 eV (1%) on average.", "the functionals": "This sort of face wasn't checked against measurements. On others r²SCAN+rVV10 mostly bound small adsorbates too strongly, with mean errors of 23% for atoms, radicals and CO on bare metals, 31% for other molecules there and 41% on bare conducting compounds. Against the RPA on its own structures, on Cu, Ru, Mo and TiN, r²SCAN+rVV10 bound molecules more strongly by 0.42 eV on average (44%, in 38 cases), and atoms and radicals by 0.45 eV (12%, in 17). rev-vdW-DF2 did so by 21% and 13%. In 70 random cases, two searches that were at least as thorough as this one differed by over 0.05 eV in five (by up to 1.2 eV, or about 50%), and in a sixth only one of them found a minimum with the molecule whole. So a lower structure is missed in a few per cent or more. In 25 cases, 1.3 to 2 times the area moved the energy by 0.02 eV on average (1%), and 0.19 at most. On ten metallic faces two more held layers moved CO's and O's energies by 0.06 eV on average (2%), and by 0.13 at most."}, "adsorption_energy_eV": {"RPA": -1.09, "r²SCAN+rVV10": -1.2, "rev-vdW-DF2": -1.1, "vdW-DF2": -0.87, "RPBE": -0.57}, "agreement": "All the methods agree on the sign.", "structure": {"about": "In Å, from the slab's nearest atom, with z along the outward normal.", "cell_ang": [[10.951, 0.0, 0.0], [-3.65, 10.325, 0.0], [0.0, 0.0, 25.0]], "adsorbate": ["N -0.28 -0.31 2.25", "H -0.31 0.60 2.70", "H -1.08 -0.86 2.55", "H 0.57 -0.77 2.57"], "nearest_atoms_of_the_slab": ["W 0.00 0.00 0.00", "O 1.59 0.95 1.09", "O 2.36 -1.72 1.07", "O -3.06 -1.71 1.07", "W -2.62 -0.07 -0.12", "W -1.69 -2.66 -0.11", "W 0.94 -2.55 -0.16", "O 0.56 3.45 1.05", "W -0.87 2.63 -0.16", "W 2.88 -0.06 -0.10", "O -4.00 0.86 1.05"]}, "run_times": ["the RPA on PBEsol's orbitals, in the DFT code, 2 runs (72 to 76 atoms): 228 to 234 s each on one H100.", "the RPA on PBEsol's orbitals, for the free adsorbate, in the DFT code (4 atoms): 13 s on one H100."]}